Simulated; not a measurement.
{"material": "amorphous SiO₂/largely crystalline HfO₂ with an oxide layer of 75% Yb and 25% Ta", "family": "dipole layers between amorphous silica and largely crystalline hafnia", "design": {"dopant": "Yb", "codopant": "Ta", "share": 25}, "added_cations_1e14_per_cm2": {"Ta": 1.81, "Yb": 5.44}, "method": "Learned potentials made this structure. NEP89 quenched the two films, and PET-MAD relaxed them, and then, with every mass set to 25 u, melted the middle of the stack at 5000 K, held it at 3200 K for 4.5 ps, cooled it to 1400 K in 9 ps and then to 100 K, and relaxed it. r²SCAN in VASP at 420 eV (PAW, Γ point, dipole correction) then relaxed it for up to 12 steps, towards 0.12 eV/Å. Atoms tagged 0 stayed where the potentials put them, and those tagged 2 moved as one body. A threshold shift is the vacuum step of a blank, which is the same stack with a layer of HfO₂, less this stack's. The learned potential is poor for open 4f shells, so it melted Lu in place of Yb, and only the DFT relaxation tells the two apart. There Yb is trivalent, with its 4f electrons held in the core, so their levels are left out of the gap. Our DFT code has no PAW file of Eu, Gd or Yb with 4f in the core, so VASP calculated these cells. The undoped ones are our DFT code's.", "check_against_measurements": "This method missed its check: for six elements, differences between mean shifts were 0.32 V off, where 0.25 was allowed and predicting no change gives 0.44. That supports a large change's direction, and not its size. The other quantities are unchecked. No measured shift was compared for Yb.", "limits": "There is no silicon channel, gate metal or fixed charge, and the layer was put at the interface by hand. The potentials have no explicit long-range electrostatics. PET-MAD's energies favour large dipoles more than r²SCAN's do, so it probably exaggerates differences between layers. The slab's free faces can set its gap. The melt's height is fixed by an assumed volume for each oxide, which the added thickness mostly repeats.", "note": "This is one small glass. Its step scatters from glass to glass by 0.6 to 1.2 V, depending on the layer, so only the mean of many is a prediction. A state's shares are of its weight inside VASP's PAW spheres, and another division would give other shares.", "zero_of_the_shifts": "The blank only adds HfO₂ to HfO₂, which should shift nothing, yet its vacuum step lies 0.26 ± 0.05 V from that of the stack with no layer, for an unknown cause. So the zero of these shifts is unsure by about that much, and those from the blank were mostly more negative than the measured ones.", "threshold_shift_of_all_cells_V": {"mean": 0.003, "standard_error": 0.075, "cells": 128, "mean_from_the_stack_with_no_layer": 0.268}, "r2SCAN": {"vacuum_step_hafnia_less_silica_eV": -0.417, "slab_gap_eV": 3.944, "highest_filled_state_shares": {"Si": 0.0, "O": 0.91, "Hf": 0.05, "Yb": 0.01, "Ta": 0.04}, "lowest_empty_state_shares": {"Si": 0.0, "O": 0.18, "Hf": 0.09, "Yb": 0.05, "Ta": 0.68}, "threshold_shift_V": -1.111, "largest_force_left_eV_per_angstrom": 0.13, "dopants": {"Ta": {"effective_coordination_number": 5.19, "oxygen_bond_angstrom": 1.947, "share_of_its_oxygens_on_Si": 0.27, "share_of_its_oxygens_on_Hf": 0.73}, "Yb": {"effective_coordination_number": 5.08, "oxygen_bond_angstrom": 2.183, "share_of_its_oxygens_on_Si": 0.62, "share_of_its_oxygens_on_Hf": 0.42}}, "Si_O_Si_bridges": 41, "oxygens_on_one_Si": 14, "O_O_bonds": 0}, "structure_from_the_learned_potentials": {"cell_angstrom": [10.5, 10.5, 29.0], "elements": "Si O O O O O O O O O Si O Si O O Si Si Si O O O O Si O O O O O Si O O Si O O O Si Si O O O O O O O O Si O Si O O Si Si Si O Si Si Si Si O O Si O O Si O O O Si O O Si O O O Hf Hf Hf O O Hf Hf O O O O Hf O O O Hf O O Hf O O O Hf O O Hf Hf Hf O Hf O O O O Hf O Hf O O O Hf Hf O O O O Hf O Hf O Hf O O O O Hf O O O O O O O Hf O O O O Hf Hf O Yb Ta O O O O O O Yb Yb Yb O O O Ta O Yb Yb O O O", "tags": "1011111110001011000010010010010011111100010010001011111110001100110001112112111111112222111212121212212112212222211121222121221212221121112112221111111111111111111111", "positions_angstrom": [[4.514, 2.899, 14.362], [1.604, 3.578, 8.531], [8.828, 1.695, 9.606], [9.688, 4.267, 9.309], [9.517, 9.6, 13.738], [8.597, 9.635, 9.667], [7.196, 9.539, 12.515], [3.661, 3.554, 11.047], [5.255, 9.227, 10.606], [5.848, 6.997, 8.894], [1.526, 3.075, 6.998], [8.261, 9.441, 5.267], [9.206, 3.061, 10.328], [1.726, 1.472, 6.933], [3.971, 7.368, 14.641], [4.254, 8.958, 14.775], [8.939, 3.014, 5.913], [4.393, 4.19, 6.94], [9.164, 0.213, 7.39], [5.529, 4.785, 5.882], [4.527, 1.174, 10.344], [5.599, 0.946, 6.096], [9.341, 0.075, 5.772], [9.424, 4.65, 19.048], [7.541, 5.536, 7.451], [2.897, 3.779, 6.335], [4.88, 2.098, 12.914], [0.413, 10.182, 5.511], [8.28, 0.438, 8.711], [9.179, 7.993, 11.742], [4.138, 5.215, 8.173], [7.196, 8.347, 5.899], [1.584, 5.231, 10.494], [5.977, 7.237, 12.283], [0.467, 8.223, 9.789], [8.346, 3.399, 13.054], [1.901, 8.665, 9.105], [7.906, 7.66, 14.291], [1.435, 9.415, 7.751], [3.192, 10.084, 5.862], [8.231, 4.339, 5.21], [7.649, 4.566, 13.972], [5.116, 2.912, 7.636], [6.744, 0.899, 8.425], [8.538, 6.988, 9.515], [7.1, 5.345, 5.892], [7.702, 2.66, 6.937], [7.386, 6.855, 8.395], [2.731, 9.736, 10.006], [7.171, 6.848, 5.211], [0.75, 4.084, 9.772], [4.283, 6.478, 9.17], [3.86, 2.02, 11.559], [8.211, 3.652, 11.432], [4.271, 10.196, 9.722], [8.475, 8.623, 13.045], [5.75, 8.778, 12.081], [1.708, 10.411, 6.494], [7.702, 8.119, 7.429], [9.097, 1.572, 5.121], [2.947, 4.981, 11.396], [2.382, 4.879, 12.922], [4.488, 10.1, 8.091], [6.295, 1.896, 7.234], [3.035, 7.501, 8.802], [2.483, 1.426, 12.04], [5.653, 8.899, 5.917], [4.717, 10.113, 6.482], [10.487, 3.394, 6.424], [0.293, 2.932, 10.921], [9.359, 8.253, 10.136], [3.996, 6.063, 10.739], [4.726, 6.06, 23.878], [1.272, 6.148, 20.164], [5.14, 5.968, 17.93], [6.165, 9.563, 22.352], [9.702, 0.132, 15.358], [4.181, 7.818, 18.105], [3.33, 0.432, 17.536], [7.367, 0.811, 19.775], [2.687, 7.754, 19.681], [6.455, 2.597, 20.326], [3.861, 5.848, 19.637], [3.826, 5.128, 16.886], [2.284, 6.062, 23.827], [0.914, 2.562, 22.346], [9.977, 9.562, 23.878], [5.05, 0.813, 22.06], [3.64, 9.707, 19.726], [7.577, 4.219, 19.693], [6.291, 9.516, 20.189], [10.299, 7.812, 22.064], [4.913, 9.704, 18.077], [5.051, 7.811, 22.065], [1.414, 2.281, 17.02], [10.3, 4.313, 22.062], [10.493, 9.363, 18.479], [2.284, 2.562, 23.82], [3.029, 9.965, 14.997], [8.83, 4.31, 23.455], [6.168, 2.562, 22.357], [10.467, 2.805, 18.379], [9.977, 6.061, 23.878], [7.725, 7.999, 19.798], [0.693, 1.269, 14.61], [5.05, 4.311, 22.064], [2.326, 0.81, 21.865], [8.894, 6.279, 16.758], [0.915, 6.063, 22.352], [2.284, 9.566, 23.825], [3.578, 4.309, 23.453], [7.535, 2.564, 23.834], [7.578, 4.307, 21.871], [6.274, 0.745, 18.093], [2.611, 4.24, 19.803], [0.235, 6.073, 18.173], [7.578, 0.817, 21.871], [1.173, 9.338, 20.19], [7.577, 7.812, 21.87], [4.725, 9.561, 23.876], [3.578, 0.81, 23.45], [9.27, 3.119, 16.604], [6.164, 6.06, 22.354], [1.39, 7.79, 18.096], [3.579, 7.81, 23.454], [7.535, 9.565, 23.825], [4.877, 9.492, 13.293], [2.328, 4.313, 21.866], [8.481, 2.248, 18.875], [8.829, 7.811, 23.454], [9.978, 2.56, 23.875], [10.299, 0.811, 22.06], [4.644, 4.489, 14.224], [6.803, 8.096, 17.977], [4.726, 2.559, 23.879], [0.774, 10.162, 16.597], [1.045, 2.709, 20.263], [2.389, 0.877, 19.675], [7.535, 6.063, 23.827], [6.489, 4.301, 18.012], [1.353, 4.395, 18.279], [2.327, 7.811, 21.87], [0.915, 9.562, 22.35], [8.83, 0.811, 23.455], [9.483, 7.496, 19.05], [9.571, 4.71, 15.357], [7.765, 7.661, 16.353], [2.977, 2.518, 14.769], [5.587, 2.226, 15.365], [6.24, 6.472, 16.082], [0.835, 5.658, 16.003], [3.52, 2.496, 19.582], [6.756, 6.117, 20.062], [7.161, 2.408, 16.939], [1.319, 2.703, 13.147], [6.458, 0.658, 14.116], [7.882, 0.781, 15.699], [5.427, 9.393, 15.856], [9.055, 9.061, 16.661], [2.159, 0.938, 16.007], [8.768, 9.849, 19.515], [6.065, 6.038, 13.992], [2.819, 5.613, 15.142], [9.908, 3.634, 13.51], [7.854, 1.911, 13.276], [0.489, 0.817, 18.82]]}, "structure_after_r2SCAN": {"cell_angstrom": [10.5, 10.5, 29.0], "elements": "Si O O O O O O O O O Si O Si O O Si Si Si O O O O Si O O O O O Si O O Si O O O Si Si O O O O O O O O Si O Si O O Si Si Si O Si Si Si Si O O Si O O Si O O O Si O O Si O O O Hf Hf Hf O O Hf Hf O O O O Hf O O O Hf O O Hf O O O Hf O O Hf Hf Hf O Hf O O O O Hf O Hf O O O Hf Hf O O O O Hf O Hf O Hf O O O O Hf O O O O O O O Hf O O O O Hf Hf O Yb Ta O O O O O O Yb Yb Yb O O O Ta O Yb Yb O O O", "tags": "1011111110001011000010010010010011111100010010001011111110001100110001112112111111112222111212121212212112212222211121222121221212221121112112221111111111111111111111", "positions_angstrom": [[4.53, 3.151, 14.155], [1.604, 3.578, 8.531], [8.823, 1.73, 9.568], [9.668, 4.306, 9.15], [9.594, 9.847, 13.577], [8.619, 9.64, 9.647], [7.268, 9.717, 12.406], [3.45, 3.64, 10.995], [5.362, 9.389, 10.486], [5.848, 6.997, 8.894], [1.526, 3.075, 6.998], [8.261, 9.441, 5.267], [9.162, 3.143, 10.213], [1.726, 1.472, 6.933], [3.994, 7.625, 14.46], [4.245, 9.224, 14.573], [8.939, 3.014, 5.913], [4.393, 4.19, 6.94], [9.164, 0.213, 7.39], [5.529, 4.785, 5.882], [4.423, 1.288, 10.237], [5.599, 0.946, 6.096], [9.341, 0.075, 5.772], [9.519, 4.963, 18.826], [7.541, 5.536, 7.451], [2.897, 3.779, 6.335], [4.86, 2.273, 12.746], [0.413, 10.182, 5.511], [8.28, 0.438, 8.711], [9.243, 8.061, 11.708], [4.138, 5.215, 8.173], [7.196, 8.347, 5.899], [1.513, 5.374, 10.373], [6.039, 7.417, 12.15], [0.487, 8.201, 9.748], [8.319, 3.61, 12.886], [1.918, 8.661, 9.092], [7.995, 7.848, 14.156], [1.435, 9.415, 7.751], [3.192, 10.084, 5.862], [8.231, 4.339, 5.21], [7.621, 4.778, 13.803], [5.116, 2.912, 7.636], [6.744, 0.899, 8.425], [8.542, 6.994, 9.508], [7.1, 5.345, 5.892], [7.702, 2.66, 6.937], [7.386, 6.855, 8.395], [2.755, 9.711, 10.011], [7.171, 6.848, 5.211], [0.709, 4.18, 9.691], [4.285, 6.504, 9.135], [3.763, 2.104, 11.473], [8.156, 3.828, 11.254], [4.256, 10.27, 9.693], [8.559, 8.825, 12.941], [5.835, 8.96, 11.962], [1.708, 10.411, 6.494], [7.702, 8.119, 7.429], [9.097, 1.572, 5.121], [2.854, 5.123, 11.319], [2.269, 5.094, 12.83], [4.488, 10.1, 8.091], [6.295, 1.896, 7.234], [3.046, 7.514, 8.73], [2.419, 1.477, 11.996], [5.653, 8.899, 5.917], [4.717, 10.113, 6.482], [10.487, 3.394, 6.424], [0.243, 3.052, 10.847], [9.388, 8.26, 10.1], [3.973, 6.142, 10.708], [4.849, 6.421, 23.592], [1.363, 6.491, 19.896], [5.197, 6.259, 17.711], [6.287, 9.924, 22.065], [9.725, 0.415, 15.178], [4.276, 8.135, 17.871], [3.412, 0.736, 17.286], [7.446, 1.164, 19.506], [2.779, 8.093, 19.41], [6.561, 2.95, 20.055], [3.935, 6.173, 19.387], [3.894, 5.407, 16.665], [2.407, 6.423, 23.54], [1.037, 2.923, 22.06], [10.099, 9.922, 23.591], [5.173, 1.174, 21.774], [3.724, 10.049, 19.455], [7.664, 4.569, 19.428], [6.384, 9.876, 19.932], [10.422, 8.173, 21.777], [5.014, 10.017, 17.851], [5.174, 8.172, 21.778], [1.523, 2.577, 16.851], [10.423, 4.674, 21.776], [10.582, 9.696, 18.268], [2.407, 2.923, 23.533], [3.001, 10.211, 14.759], [8.953, 4.671, 23.168], [6.29, 2.922, 22.07], [10.539, 3.133, 18.129], [10.099, 6.422, 23.591], [7.81, 8.364, 19.541], [0.685, 1.568, 14.451], [5.173, 4.671, 21.777], [2.448, 1.17, 21.578], [8.941, 6.51, 16.611], [1.038, 6.423, 22.065], [2.407, 9.926, 23.538], [3.701, 4.67, 23.166], [7.658, 2.925, 23.547], [7.701, 4.668, 21.584], [6.326, 1.094, 17.853], [2.682, 4.572, 19.523], [0.304, 6.402, 17.95], [7.7, 1.178, 21.584], [1.282, 9.675, 19.925], [7.7, 8.172, 21.584], [4.848, 9.922, 23.589], [3.701, 1.171, 23.163], [9.353, 3.441, 16.344], [6.287, 6.421, 22.067], [1.469, 8.113, 17.849], [3.702, 8.171, 23.167], [7.658, 9.926, 23.538], [4.909, 9.715, 13.096], [2.451, 4.674, 21.579], [8.553, 2.586, 18.6], [8.952, 8.172, 23.167], [10.101, 2.921, 23.588], [10.422, 1.172, 21.773], [4.625, 4.738, 13.953], [6.866, 8.498, 17.747], [4.848, 2.92, 23.592], [0.809, 10.475, 16.408], [1.157, 3.063, 19.985], [2.487, 1.238, 19.388], [7.658, 6.424, 23.54], [6.575, 4.634, 17.756], [1.413, 4.733, 18.015], [2.45, 8.172, 21.583], [1.038, 9.923, 22.064], [8.953, 1.172, 23.168], [9.556, 7.84, 18.805], [9.607, 5.043, 15.109], [7.856, 7.925, 16.189], [2.994, 2.783, 14.566], [5.63, 2.529, 15.159], [6.279, 6.796, 15.915], [0.854, 5.978, 15.774], [3.612, 2.846, 19.301], [6.846, 6.468, 19.776], [7.231, 2.738, 16.704], [1.285, 2.907, 12.966], [6.453, 0.87, 13.994], [7.906, 1.04, 15.525], [5.424, 9.727, 15.62], [9.147, 9.321, 16.416], [2.208, 1.218, 15.806], [8.834, 10.192, 19.232], [6.071, 6.273, 13.877], [2.823, 5.88, 14.962], [9.885, 3.878, 13.304], [7.844, 2.116, 13.11], [0.547, 1.149, 18.621]]}, "run_times": ["melt and quench of 2 cells with the learned potential PET-MAD, 64 runs (166 atoms): 2,061 to 5,567 s each on 4 vCPUs (AMD EPYC, Intel Xeon).", "r²SCAN relaxation in VASP, 128 runs (166 atoms): 935 to 7,889 s each on 16 vCPUs (AMD EPYC, Intel Xeon).", "HSE06 single point in VASP, 4 runs (166 atoms): 1,552 to 1,945 s each on 16 vCPUs (AMD EPYC)."]}